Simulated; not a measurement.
{"formula": "LaAl3(BO3)4", "space_group": "R32", "property": "vacancy", "of": {"defect": "La vacancy", "charge": 0}, "method": {"name": "r²SCAN supercell, relaxed in a fixed cell", "program": "dft", "known_error": "In 25 pure metals the vacancy's energy was 0.3 eV from the measured one on average and up to 1.1 eV off, and five vacancies other than O's in compounds with a gap were 0.2 to 1.1 eV too low; no alloy or metallic compound was checked, and of magnetic compounds only two oxides, whose O vacancies were 0.3 and 0.9 eV too high."}, "notes": ["It is in a supercell of 120 atoms that repeats every 11.1 Å.", "In the compound the chemical potential of La is at most its element's, and wherever it is lower, the vacancy costs less by as much.", "Only the neutral defect was calculated, though in a crystal with a gap a charged one may cost less.", "The remaining notes are on the crystal's structure and ground state.", "The gap in r²SCAN is typically 20 to 30% too narrow, by our tests."], "caution": "Some of these results are doubtful; see the notes after them.", "values": {"formation_energy_with_its_atom_put_in_its_element_eV": 14.54, "the_same_with_no_atom_moved_eV": 15.22, "element_as": "double hcp La (space group P6_3/mmc)", "change_of_net_moment_muB": 3.0}, "structure": {"cell": {"a": 9.366, "c": 7.357}, "sites": [["La", "3a", 0, 0, 0], ["Al", "9d", 0.5567, 0, 0], ["B", "3b", 0, 0, 0.5], ["B", "9e", 0.4402, 0, 0.5], ["O", "9e", 0.589, 0, 0.5], ["O", "9e", 0.8514, 0, 0.5], ["O", "18f", 0.0345, 0.2225, 0.195]], "relaxed_in": "r²SCAN", "starting_structure": "a calculated one from the Alexandria database"}, "ground_state": {"method": "r²SCAN", "program": "dft", "energy_above_hull_meV_per_atom": 0, "magnetic_order": "none"}, "notes_on_the_results": {"notes": ["Relaxing moves the nearest atoms: 6 O by under 0.01 Å.", "The crystal's gap in r²SCAN is 5.41 eV, and the vacancy leaves 3.0 empty states about 0.2 eV above the valence band. Its filled levels lie up to about 0.1 eV above the valence band.", "Many real oxides, nitrides and halides trap a hole on one or two anions beside a cation's vacancy, and a functional without exact exchange tends to spread it. So such a vacancy's empty levels may lie much deeper in the gap, and nothing here shows that it is a shallow acceptor.", "A learned potential (PET-OMat) gave DFT its first guess. It also pushed the atoms around this vacancy to look for other minima, and the lowest that it reached in that way led DFT to the same energy as another starting structure. Six further starting structures for DFT had a new bond between two of the vacancy's anions, or one anion moved into the empty site. Those gave no clearly lower form. Also relaxed: the same site from a starting structure with bonded anions, 0.59 eV higher (its largest move is O's 1.55 Å and its shortest new contact is O–O at 1.47 Å); the same site from a starting structure with an anion in the empty site, 2.66 eV higher (its largest move is O's 1.90 Å, its shortest new contact is O–O at 1.35 Å and its highest filled level lies about 0.3 eV above the valence band)."]}, "run_times": {"this_property": ["The learned potential PET-OMat, relaxations of a supercell with a vacancy (119 atoms, 1 defect position): 3.8 min on 16 vCPUs (AMD EPYC).", "r²SCAN relaxation in a fixed cell, 17 runs (8 k-points): from 46 s (119 atoms, spin-polarised, 5 steps) to 3.3 min (119 atoms, spin-polarised, 11 steps) on 16 vCPUs, summing to 29 min.", "r²SCAN single point, 28 runs (119 atoms, spin-polarised): from 35 s (8 k-points) to 4.0 min (3×3×3 k-mesh) on 16 vCPUs, summing to 47 min.", "r²SCAN single point, 2 runs (20 atoms): 17 s (48 k-points) and 38 s (162 k-points) on 4 vCPUs (Intel Xeon).", "Together these used 21 vCPU-hours.", "Its runs, timed or not, include those on the perfect crystal, but not any shared ones behind its element's energy."]}}